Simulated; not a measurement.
{"formula": "CuRhSe2", "space_group": "P2_1/m", "property": "band gap", "method": {"name": "HSE06, without phonons or spin–orbit coupling, but for the values that name the coupling", "program": "dft", "known_error": "In our tests on 13 compounds of Ru, Rh or Os without moments, to which it gave under 2.3 eV, HSE06's gap was always wider than the measured one, by 0.35 eV on average."}, "notes": ["HSE06's band edges were sought on its k-mesh, at points where the ground state's bands lie at or near their edges, and where its own levels pointed to a narrower gap. So a place that symmetry doesn't fix is usually taken from those bands, and is only rough.", "Coordinates of k are in the reciprocal axes of the conventional cell."], "values": {"band_gap_eV": 0.81, "gap_type": "indirect", "valence_top_at": "zone-boundary point k = (0, 0, 0.5)", "conduction_bottom_at": "near k = (0.28, 0.31, −0.4)", "least_direct_gap_eV": 1.38, "least_direct_gap_at": "near k = (0.44, 0, −0.14)", "band_gap_with_spin_orbit_eV": 0.77}, "structure": {"cell": {"a": 6.432, "b": 3.707, "c": 7.306, "beta": 107.27}, "sites": [["Cu", "2e", 0.1546, 0.25, 0.004], ["Rh", "2e", 0.7508, 0.25, 0.4884], ["Se", "2e", 0.134, 0.25, 0.6864], ["Se", "2e", 0.3439, 0.25, 0.3226]], "relaxed_in": "r²SCAN", "starting_structure": "a calculated one from the Alexandria database"}, "ground_state": {"method": "r²SCAN", "program": "dft", "energy_above_hull_meV_per_atom": 106, "band_gap_eV": 0.32, "magnetic_order": "none"}, "notes_on_the_results": {"notes": ["The gap with spin–orbit coupling is HSE06's, less the 0.04 eV that the coupling takes from the gap in r²SCAN on this structure."]}, "run_times": {"this_property": ["HSE06 single point with band energies (8 atoms, 96 k-points, bands at 8 k-points): 23 s on 16 vCPUs (AMD EPYC).", "HSE06 single point (8 atoms, 96 k-points): 15 s on 16 vCPUs (AMD EPYC).", "r²SCAN+SOC single point with band energies (8 atoms, 96 k-points, with a search for the band edges over many further k-points): 12 s on 16 vCPUs (AMD EPYC).", "Together these used 13 vCPU-minutes.", "Of these, the runs added for a study of the band edges with spin–orbit coupling (methods run: r²SCAN+SOC) used 3.2 vCPU-minutes.", "A calculation may also rest on runs that weren't added for it."]}}